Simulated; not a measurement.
{"formula": "Ta2FeCoIr2Zn2", "space_group": "P-4m2", "property": "orbital make-up of the electronic states", "method": {"name": "r²SCAN, with Löwdin's projections of the states", "program": "our DFT code", "known_error": "In our tests on 61 crystals, our DFT code and VASP agreed within 0.05 eV on a centre and 1 point on a share nine times in ten, but another choice of orbitals often changes a share by 10 to 60% of itself, and typically moves a centre by 0.1 eV, or by 0.3 for an early metal's d and 0.7 for a metal's p."}, "notes": ["Our DFT code projects the states on free atoms' orbitals, made orthogonal by Löwdin's method, and our own script averages over energy, so counts and shares are approximate.", "A shell's centre is the mean energy of the middle 80% of its filled states, over all its element's atoms, and its marks are the means around their 10% and 90% points. Its count includes its share of the bonds, so a formally empty shell has one too.", "In our tests against measurement (in arXiv:1505.05245 and arXiv:2007.11150), r²SCAN put the d states of Zn and Cd 1.6 to 3.2 eV too high.", "Energies are from the Fermi level, and states are counted down to −12 eV, or −17 for Ta 5d and Zn 3d. A shell may have gaps between its marks, so its centre is a mean and needn't be a level. Weight in a distant band can pull a mark far out, and the centre too.", "Densities of states are of both spins, and are converged to about 5%, except beside narrow peaks and in dips. Those at the Fermi level are averaged over about 0.1 eV, so beside a steep edge they take in its tail.", "The rest of the states lies in shells that aren't named, such as most elements' outer s, or in no orbital, as between the atoms. Most metals' empty p shells aren't projected on, so their neighbours' counts and shares take in part of that weight.", "These states are calculated without spin–orbit coupling, which would split Ir 5d and Ta 5d.", "The remaining notes are on the crystal's structure and ground state.", "r²SCAN puts the magnetic metals Cr, Fe and Co too low in energy beside many of their compounds, so one that has been made can seem unstable, most of all where that element is among its competing phases.", "r²SCAN can give a metal moments that are too large, or that the real one lacks, and can choose the wrong order."], "values": {"filled_shells": {"Ta 5d": {"electrons_per_atom": 4.1, "centre_eV": -3.16, "lower_mark_eV": -6.1, "upper_mark_eV": -0.8}, "Fe 3d": {"electrons_per_atom": 6.9, "centre_eV": -1.95, "lower_mark_eV": -4.0, "upper_mark_eV": -0.4}, "Co 3d": {"electrons_per_atom": 7.9, "centre_eV": -2.19, "lower_mark_eV": -4.0, "upper_mark_eV": -0.9}, "Ir 5d": {"electrons_per_atom": 8.1, "centre_eV": -3.48, "lower_mark_eV": -5.7, "upper_mark_eV": -1.5}, "Zn 3d": {"electrons_per_atom": 9.9, "centre_eV": -7.26, "lower_mark_eV": -7.5, "upper_mark_eV": -6.3}}, "states_at_the_fermi_level_per_eV_per_atom": 0.41, "mean_states_per_eV_per_atom_in_ranges_from_the_fermi_level": {"−1.5 to 0 eV": 0.84, "−0.3 to 0 eV": 0.5, "0 to 0.3 eV": 0.31, "0 to 1.5 eV": 0.36}, "shares_at_the_fermi_level_percent": {"Fe 3d": 36, "Ta 5d": 19, "Ir 5d": 17, "Co 3d": 10, "Zn 3d": 1, "the rest": 17}, "states_at_the_fermi_level_per_eV_per_atom_of_its_element": {"Ta 5d": 0.31, "Fe 3d": 1.17, "Co 3d": 0.33, "Ir 5d": 0.29, "Zn 3d": 0.012}}, "structure": {"cell": {"a": 4.31, "c": 6.087}, "sites": [["Ta", "2g", 0, 0.5, 0.2486], ["Fe", "1a", 0, 0, 0], ["Co", "1c", 0.5, 0.5, 0.5], ["Ir", "1b", 0.5, 0.5, 0], ["Ir", "1d", 0, 0, 0.5], ["Zn", "2g", 0, 0.5, 0.7487]], "relaxed_in": "r²SCAN", "starting_structure": "a calculated one from the Open Quantum Materials Database"}, "ground_state": {"method": "r²SCAN", "program": "our DFT code", "energy_above_hull_meV_per_atom": 44, "magnetic_order": "antiferromagnetic"}, "notes_on_the_results": {"notes": ["Within 1.5 eV of the Fermi level the density of states, per eV and atom and averaged over about 0.1 eV, is highest (1.20) at −1.40 eV. Within 1.5 eV of the Fermi level it is lowest (0.15) at +1.15 eV."]}, "run_times": {"this_property": ["Our DFT code, r²SCAN single point with density of states, 2 runs (16 atoms, 11×11×11 k-mesh for the density of states, spin-polarised): 4.4 min (6×6×6 k-mesh) and 6.4 min (9×9×9 k-mesh) on 16 vCPUs (AMD EPYC)."]}}